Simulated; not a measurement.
{"material": "Cu₃Au(111) on VB(111) (CrB structure)", "family": "metal films on borides", "design": {"metal": "Cu3Au(111)", "substrate": "VB(111)"}, "interface": "Cu₃Au(111) on VB(111) (CrB structure)", "metal_structure": "L1₂", "model": "A clean film on a clean face, at 0 K. It is strained to a common cell with at least six of its atoms to a layer, and never to a smaller one or a multiple of that, even where the two lattices match, so it usually meets the face at many different sites. The work of adhesion is the work to part them, or twice the metal's surface energy if that is less. The contact angle follows from it by the Young–Dupré equation.", "method": "r²SCAN+rVV10 with PAW at 450 eV, in the DFT code. The learned potential PET-MAD searched for the face's reconstruction and the film's placing, and DFT relaxed the lowest that it found, with the ceramic's lower half held and the film's outer layers rigid. There is no dipole correction. Each material's crystal and surface energy, and an insulator's band edges, were calculated once beforehand, and aren't among this design's timed runs.", "check_against_measurements": {"summary": "The work of adhesion was compared with published wetting, mostly read at second hand (Samsonov 1973, Passerone 2006 and 2007, and others). Nearly all is of liquid drops, whose works were divided by 0.78, the median ratio of the liquids' measured tensions to the calculated surface energies. On 18 pairs, changes were 1.21 J/m² off, against 1.36 for predicting none. All 18 were calculated to wet fully, though 13 were measured at over 90°, perhaps on oxidised faces. Each value is then twice the metal's surface energy, whatever the substrate. With one disputed pair, Cu on TiB₂, the method is no better than predicting no change. The height is unchecked. Those pairs are all on TiB₂, ZrB₂ and HfB₂, so the other borides are unchecked, as are films of Sb, Bi and compounds.", "properties": {"work of adhesion": {"bar": "missed, with an error in a change of 1.21 J/m² where at most 0.45 was allowed, and 55% of signs right where 80% were needed", "least_change_taken_as_resolved": "1.3 J/m²"}}}, "warnings": ["The film is perfectly ordered, and none of its elements is let gather at a face. Its contact angle is only formal."], "caution": "Some of these results are doubtful; see the notes after them.", "work_of_adhesion_J_per_m2": 3.23, "work_to_part_J_per_m2": 3.23, "work_to_part_before_sides_relax_J_per_m2": 3.89, "work_to_part_by_PET_MAD_J_per_m2": 2.79, "given_back_as_sides_relax_J_per_m2": {"film": 0.57, "ceramic": 0.09}, "contact_angle_degrees": 10, "metal_surface_energy_J_per_m2": 1.63, "ceramic_surface_energy_mean_of_both_faces_J_per_m2": 3.82, "first_layer_above_highest_ceramic_atom_angstrom": 1.71, "first_layer_to_nearest_ceramic_atom": {"Au–B": {"least_angstrom": 2.21, "mean_angstrom": 2.45, "film_atoms": 5, "film_atoms_near_the_least": 4, "near_means_within_angstrom": 0.35}, "Au–V": {"least_angstrom": 2.55, "mean_angstrom": 2.66, "film_atoms": 5, "film_atoms_near_the_least": 5, "near_means_within_angstrom": 0.35}, "Cu–B": {"least_angstrom": 2.02, "mean_angstrom": 2.29, "film_atoms": 15, "film_atoms_near_the_least": 12, "near_means_within_angstrom": 0.35}, "Cu–V": {"least_angstrom": 2.43, "mean_angstrom": 2.59, "film_atoms": 15, "film_atoms_near_the_least": 14, "near_means_within_angstrom": 0.35}}, "in_the_top_angstrom_of_a_cell_of_the_bare_face": "2 B and 2 V", "area_angstrom2": 122.4, "film_principal_strains": [0.0358, -0.0121], "angle_as_laid_between_film_shortest_in_plane_bond_and_face_shortest_repeat_degrees": 8.9, "k_mesh": [5, 1, 1], "crystals": ["VB is indexed in Cmcm, with a = 3.025 Å, b = 7.993 Å, c = 2.954 Å, as DFT relaxed it. It started from the Crystallography Open Database's entry 2107291, which PET-MAD relaxed first.", "Cu₃Au is indexed in Pm-3m, with a = 3.716 Å, as DFT relaxed it. It started from the Crystallography Open Database's entry 9013496, which PET-MAD relaxed first."], "structure_relaxed_by_PET_MAD": {"cell_angstrom": [[-3.203, 4.091, 0.0], [-17.103, -16.362, 0.0], [0.0, 0.0, 28.23]], "elements": ["B", "B", "B", "B", "B", "B", "B", "V", "V", "V", "V", "V", "V", "V", "V", "V", "V", "V", "V", "V", "V", "B", "B", "B", "B", "B", "B", "B", "B", "B", "B", "B", "B", "B", "B", "V", "V", "V", "V", "V", "V", "V", "V", "V", "V", "V", "V", "V", "V", "B", "B", "B", "B", "B", "B", "B", "B", "B", "B", "B", "B", "B", "B", "V", "V", "V", "V", "V", "V", "V", "V", "V", "V", "V", "V", "V", "V", "B", "B", "B", "B", "B", "B", "B", "B", "B", "B", "B", "B", "B", "B", "V", "V", "V", "V", "V", "V", "V", "V", "V", "V", "V", "V", "V", "V", "B", "B", "B", "B", "B", "B", "B", "B", "B", "B", "B", "B", "B", "B", "V", "V", "V", "V", "V", "V", "V", "V", "V", "V", "V", "V", "V", "V", "B", "B", "B", "B", "B", "B", "B", "Cu", "Cu", "Cu", "Cu", "Cu", "Cu", "Cu", "Cu", "Cu", "Cu", "Cu", "Cu", "Cu", "Cu", "Cu", "Au", "Au", "Au", "Au", "Au", "Cu", "Cu", "Cu", "Cu", "Cu", "Cu", "Cu", "Cu", "Cu", "Cu", "Cu", "Cu", "Cu", "Cu", "Cu", "Au", "Au", "Au", "Au", "Au", "Cu", "Cu", "Cu", "Cu", "Cu", "Cu", "Cu", "Cu", "Cu", "Cu", "Cu", "Cu", "Cu", "Cu", "Cu", "Au", "Au", "Au", "Au", "Au", "Cu", "Cu", "Cu", "Cu", "Cu", "Cu", "Cu", "Cu", "Cu", "Cu", "Cu", "Cu", "Cu", "Cu", "Cu", "Au", "Au", "Au", "Au", "Au"], "positions_angstrom": [[-16.001, -12.743, 5.5], [-10.657, -8.653, 5.5], [-14.931, -8.653, 5.5], [-5.313, -4.562, 5.5], [-9.587, -4.562, 5.5], [-3.172, 3.619, 5.5], [-4.243, -0.472, 5.5], [-16.055, -10.585, 5.672], [-10.712, -6.495, 5.672], [-11.782, -10.585, 5.672], [-5.368, -2.404, 5.672], [-9.641, -2.404, 5.672], [-17.126, -14.676, 5.672], [-4.297, 1.686, 5.672], [-18.124, -12.21, 6.098], [-12.78, -8.119, 6.098], [-13.851, -12.21, 6.098], [-7.436, -4.029, 6.098], [-8.507, -8.119, 6.098], [-2.092, 0.062, 6.098], [-6.365, 0.062, 6.098], [-15.033, -14.086, 6.079], [-12.892, -5.905, 6.079], [-13.962, -9.995, 6.079], [-7.548, -1.814, 6.079], [-8.618, -5.905, 6.079], [-2.204, 2.276, 6.079], [-3.275, -1.814, 6.079], [-15.954, -14.902, 7.49], [-13.812, -6.721, 7.49], [-14.883, -10.811, 7.49], [-8.468, -2.63, 7.49], [-9.539, -6.721, 7.49], [-3.124, 1.46, 7.49], [-4.195, -2.63, 7.49], [-16.064, -12.695, 7.68], [-10.72, -8.605, 7.68], [-14.994, -8.605, 7.68], [-5.376, -4.514, 7.68], [-9.65, -4.514, 7.68], [-3.235, 3.667, 7.68], [-4.306, -0.424, 7.68], [-17.061, -10.249, 8.067], [-11.718, -6.159, 8.067], [-12.788, -10.249, 8.067], [-6.374, -2.068, 8.067], [-7.444, -6.159, 8.067], [-18.132, -14.34, 8.067], [-5.303, 2.022, 8.067], [-18.231, -12.125, 8.267], [-12.887, -8.035, 8.267], [-13.958, -12.125, 8.267], [-7.543, -3.944, 8.267], [-8.614, -8.035, 8.267], [-2.199, 0.146, 8.267], [-6.472, 0.146, 8.267], [-14.896, -12.948, 9.541], [-9.552, -8.857, 9.541], [-13.825, -8.857, 9.541], [-7.41, -0.676, 9.541], [-8.481, -4.767, 9.541], [-19.169, -12.948, 9.541], [-3.137, -0.676, 9.541], [-16.066, -14.827, 9.714], [-13.924, -6.646, 9.714], [-14.995, -10.736, 9.714], [-8.58, -2.555, 9.714], [-9.651, -6.646, 9.714], [-3.236, 1.535, 9.714], [-4.307, -2.555, 9.714], [-15.991, -8.287, 10.135], [-10.645, -4.201, 10.136], [-11.714, -8.284, 10.144], [-5.302, -0.111, 10.128], [-6.368, -4.196, 10.129], [-17.062, -12.378, 10.135], [-1.027, -0.11, 10.124], [-17.164, -10.171, 10.302], [-11.813, -6.08, 10.313], [-12.882, -10.169, 10.306], [-6.468, -1.991, 10.298], [-7.54, -6.082, 10.296], [-18.227, -14.266, 10.297], [-2.198, -1.995, 10.291], [-18.109, -10.988, 11.603], [-12.752, -6.89, 11.62], [-13.829, -10.983, 11.6], [-7.4, -2.809, 11.593], [-8.475, -6.898, 11.603], [-2.067, 1.274, 11.589], [-3.135, -2.815, 11.59], [-15.003, -12.866, 11.773], [-9.636, -8.777, 11.798], [-13.917, -8.778, 11.787], [-7.497, -0.604, 11.776], [-8.561, -4.69, 11.775], [-19.266, -12.881, 11.766], [-3.229, -0.612, 11.766], [-16.002, -10.424, 12.185], [-10.642, -6.328, 12.22], [-11.714, -10.418, 12.204], [-5.297, -2.248, 12.183], [-9.56, -2.24, 12.158], [-17.069, -14.516, 12.192], [-4.229, 1.831, 12.161], [-12.893, -12.3, 12.351], [-10.731, -4.124, 12.364], [-11.812, -8.206, 12.375], [-5.402, -0.042, 12.349], [-6.45, -4.118, 12.358], [-17.176, -12.303, 12.363], [-1.128, -0.047, 12.331], [-13.841, -13.126, 13.646], [-11.639, -4.936, 13.731], [-12.724, -9.047, 13.683], [-6.317, -0.864, 13.674], [-7.357, -4.955, 13.652], [-18.106, -13.141, 13.684], [-2.039, -0.893, 13.654], [-18.243, -10.92, 13.818], [-12.854, -6.836, 13.857], [-13.904, -10.93, 13.809], [-7.507, -2.75, 13.795], [-8.53, -6.823, 13.809], [-2.146, 1.304, 13.791], [-3.238, -2.747, 13.795], [-16.023, -12.529, 14.198], [-10.621, -8.43, 14.184], [-14.925, -8.507, 14.147], [-5.272, -4.377, 14.234], [-9.518, -4.388, 14.148], [-3.167, 3.746, 14.113], [-4.204, -0.315, 14.144], [-16.125, -10.366, 14.354], [-10.69, -6.261, 14.461], [-11.769, -10.395, 14.417], [-5.386, -2.184, 14.38], [-9.61, -2.203, 14.294], [-17.138, -14.447, 14.398], [-4.283, 1.865, 14.325], [-6.542, 5.439, 16.097], [-17.633, -11.18, 16.437], [-14.476, -0.474, 15.92], [-8.195, -0.483, 16.695], [-16.195, -5.005, 15.752], [-7.449, 2.101, 16.179], [-21.716, -9.238, 15.82], [-14.874, -3.063, 16.261], [-9.223, -2.745, 16.224], [-17.071, -8.891, 15.727], [-5.296, 3.172, 15.805], [-19.376, -9.157, 16.517], [-12.635, -2.42, 16.238], [-9.832, 1.771, 16.234], [-15.319, -7.354, 16.383], [-5.71, 0.227, 16.278], [-20.474, -11.488, 16.405], [-13.6, -5.476, 16.451], [-10.768, -0.647, 16.09], [-18.245, -6.515, 16.295], [-5.679, 1.808, 18.345], [-20.686, -9.78, 18.498], [-13.214, -3.858, 18.395], [-11.08, 0.979, 18.357], [-15.235, -8.945, 18.381], [-6.646, -0.653, 18.559], [-4.713, 4.208, 18.429], [-14.252, -6.483, 18.607], [-12.136, -1.406, 18.429], [-19.461, -7.347, 18.496], [-7.242, 3.827, 18.275], [-19.018, -11.75, 18.482], [-11.663, -5.934, 18.417], [-9.608, -1.106, 18.533], [-16.843, -6.873, 18.426], [-8.363, 1.354, 18.484], [-3.029, 2.233, 18.419], [-15.837, -4.393, 18.347], [-10.598, -3.529, 18.316], [-17.815, -9.354, 18.442], [-8.517, 2.866, 20.585], [-20.277, -12.678, 20.585], [-12.796, -6.951, 20.585], [-10.656, -2.043, 20.585], [-18.138, -7.769, 20.585], [-4.244, 1.23, 20.585], [-19.208, -10.224, 20.585], [-11.726, -4.497, 20.585], [-9.587, 0.412, 20.585], [-17.068, -5.315, 20.585], [-6.916, 0.821, 20.585], [-21.879, -10.633, 20.585], [-14.397, -4.906, 20.585], [-12.258, 0.003, 20.585], [-16.537, -9.815, 20.585], [-5.846, 3.275, 20.585], [-20.809, -8.178, 20.585], [-13.327, -2.452, 20.585], [-7.985, -1.634, 20.585], [-15.467, -7.36, 20.585], [-6.023, 4.775, 22.73], [-17.784, -10.769, 22.73], [-13.505, -0.952, 22.73], [-8.162, -0.134, 22.73], [-15.644, -5.86, 22.73], [-7.093, 2.321, 22.73], [-22.056, -9.133, 22.73], [-14.574, -3.406, 22.73], [-9.232, -2.588, 22.73], [-16.714, -8.315, 22.73], [-4.422, 2.73, 22.73], [-19.385, -8.724, 22.73], [-11.903, -2.997, 22.73], [-9.764, 1.912, 22.73], [-14.043, -7.906, 22.73], [-5.492, 0.275, 22.73], [-20.455, -11.178, 22.73], [-12.973, -5.451, 22.73], [-10.834, -0.543, 22.73], [-18.315, -6.27, 22.73]]}, "structure_relaxed_by_DFT": {"cell_angstrom": [[-3.203, 4.091, 0.0], [-17.103, -16.362, 0.0], [0.0, 0.0, 28.23]], "elements": ["B", "B", "B", "B", "B", "B", "B", "V", "V", "V", "V", "V", "V", "V", "V", "V", "V", "V", "V", "V", "V", "B", "B", "B", "B", "B", "B", "B", "B", "B", "B", "B", "B", "B", "B", "V", "V", "V", "V", "V", "V", "V", "V", "V", "V", "V", "V", "V", "V", "B", "B", "B", "B", "B", "B", "B", "B", "B", "B", "B", "B", "B", "B", "V", "V", "V", "V", "V", "V", "V", "V", "V", "V", "V", "V", "V", "V", "B", "B", "B", "B", "B", "B", "B", "B", "B", "B", "B", "B", "B", "B", "V", "V", "V", "V", "V", "V", "V", "V", "V", "V", "V", "V", "V", "V", "B", "B", "B", "B", "B", "B", "B", "B", "B", "B", "B", "B", "B", "B", "V", "V", "V", "V", "V", "V", "V", "V", "V", "V", "V", "V", "V", "V", "B", "B", "B", "B", "B", "B", "B", "Cu", "Cu", "Cu", "Cu", "Cu", "Cu", "Cu", "Cu", "Cu", "Cu", "Cu", "Cu", "Cu", "Cu", "Cu", "Au", "Au", "Au", "Au", "Au", "Cu", "Cu", "Cu", "Cu", "Cu", "Cu", "Cu", "Cu", "Cu", "Cu", "Cu", "Cu", "Cu", "Cu", "Cu", "Au", "Au", "Au", "Au", "Au", "Cu", "Cu", "Cu", "Cu", "Cu", "Cu", "Cu", "Cu", "Cu", "Cu", "Cu", "Cu", "Cu", "Cu", "Cu", "Au", "Au", "Au", "Au", "Au", "Cu", "Cu", "Cu", "Cu", "Cu", "Cu", "Cu", "Cu", "Cu", "Cu", "Cu", "Cu", "Cu", "Cu", "Cu", "Au", "Au", "Au", "Au", "Au"], "positions_angstrom": [[-16.001, -12.743, 5.5], [-10.657, -8.653, 5.5], [-14.931, -8.653, 5.5], [-5.313, -4.562, 5.5], [-9.587, -4.562, 5.5], [-3.172, 3.619, 5.5], [-4.243, -0.472, 5.5], [-16.055, -10.585, 5.672], [-10.712, -6.495, 5.672], [-11.782, -10.585, 5.672], [-5.368, -2.404, 5.672], [-9.641, -2.404, 5.672], [-17.126, -14.676, 5.672], [-4.297, 1.686, 5.672], [-18.124, -12.21, 6.098], [-12.78, -8.119, 6.098], [-13.851, -12.21, 6.098], [-7.436, -4.029, 6.098], [-8.507, -8.119, 6.098], [-2.092, 0.062, 6.098], [-6.365, 0.062, 6.098], [-15.033, -14.086, 6.079], [-12.892, -5.905, 6.079], [-13.962, -9.995, 6.079], [-7.548, -1.814, 6.079], [-8.618, -5.905, 6.079], [-2.204, 2.276, 6.079], [-3.275, -1.814, 6.079], [-15.954, -14.902, 7.49], [-13.812, -6.721, 7.49], [-14.883, -10.811, 7.49], [-8.468, -2.63, 7.49], [-9.539, -6.721, 7.49], [-3.124, 1.46, 7.49], [-4.195, -2.63, 7.49], [-16.064, -12.695, 7.68], [-10.72, -8.605, 7.68], [-14.994, -8.605, 7.68], [-5.376, -4.514, 7.68], [-9.65, -4.514, 7.68], [-3.235, 3.667, 7.68], [-4.306, -0.424, 7.68], [-17.061, -10.249, 8.067], [-11.718, -6.159, 8.067], [-12.788, -10.249, 8.067], [-6.374, -2.068, 8.067], [-7.444, -6.159, 8.067], [-18.132, -14.34, 8.067], [-5.303, 2.022, 8.067], [-18.231, -12.125, 8.267], [-12.887, -8.035, 8.267], [-13.958, -12.125, 8.267], [-7.543, -3.944, 8.267], [-8.614, -8.035, 8.267], [-2.199, 0.146, 8.267], [-6.472, 0.146, 8.267], [-14.896, -12.948, 9.541], [-9.552, -8.857, 9.541], [-13.825, -8.857, 9.541], [-7.41, -0.676, 9.541], [-8.481, -4.767, 9.541], [-19.169, -12.948, 9.541], [-3.137, -0.676, 9.541], [-16.066, -14.827, 9.714], [-13.924, -6.646, 9.714], [-14.995, -10.736, 9.714], [-8.58, -2.555, 9.714], [-9.651, -6.646, 9.714], [-3.236, 1.535, 9.714], [-4.307, -2.555, 9.714], [-15.99, -8.281, 10.126], [-10.642, -4.196, 10.127], [-11.712, -8.28, 10.137], [-5.3, -0.106, 10.118], [-6.366, -4.193, 10.123], [-17.06, -12.373, 10.127], [-1.026, -0.105, 10.114], [-17.163, -10.165, 10.3], [-11.812, -6.075, 10.313], [-12.884, -10.164, 10.307], [-6.468, -1.987, 10.298], [-7.541, -6.078, 10.296], [-18.227, -14.261, 10.296], [-2.198, -1.99, 10.29], [-18.109, -10.99, 11.581], [-12.751, -6.891, 11.603], [-13.829, -10.982, 11.584], [-7.398, -2.812, 11.578], [-8.472, -6.9, 11.584], [-2.068, 1.273, 11.571], [-3.134, -2.814, 11.573], [-15.006, -12.863, 11.763], [-9.638, -8.774, 11.784], [-13.92, -8.775, 11.783], [-7.501, -0.601, 11.762], [-8.56, -4.69, 11.768], [-19.269, -12.88, 11.758], [-3.234, -0.606, 11.756], [-16.003, -10.416, 12.168], [-10.64, -6.321, 12.201], [-11.715, -10.408, 12.191], [-5.297, -2.241, 12.169], [-9.554, -2.231, 12.147], [-17.07, -14.504, 12.173], [-4.231, 1.839, 12.148], [-12.895, -12.294, 12.33], [-10.731, -4.122, 12.34], [-11.815, -8.203, 12.357], [-5.405, -0.037, 12.328], [-6.451, -4.116, 12.349], [-17.18, -12.299, 12.342], [-1.133, -0.043, 12.309], [-13.841, -13.117, 13.63], [-11.632, -4.928, 13.717], [-12.722, -9.038, 13.678], [-6.322, -0.855, 13.668], [-7.359, -4.95, 13.66], [-18.104, -13.132, 13.678], [-2.041, -0.883, 13.648], [-18.236, -10.917, 13.767], [-12.839, -6.82, 13.816], [-13.908, -10.921, 13.778], [-7.501, -2.737, 13.755], [-8.533, -6.822, 13.766], [-2.146, 1.322, 13.754], [-3.236, -2.736, 13.757], [-16.019, -12.515, 14.173], [-10.605, -8.418, 14.154], [-14.921, -8.48, 14.137], [-5.262, -4.368, 14.224], [-9.512, -4.368, 14.135], [-3.159, 3.771, 14.092], [-4.195, -0.296, 14.123], [-16.125, -10.352, 14.337], [-10.672, -6.249, 14.452], [-11.755, -10.383, 14.426], [-5.377, -2.169, 14.374], [-9.607, -2.198, 14.293], [-17.13, -14.434, 14.394], [-4.276, 1.878, 14.319], [-6.548, 5.387, 16.066], [-17.702, -11.157, 16.371], [-14.5, -0.472, 15.9], [-8.206, -0.407, 16.636], [-16.221, -4.97, 15.745], [-7.444, 2.158, 16.157], [-21.768, -9.251, 15.836], [-14.838, -3.078, 16.217], [-9.204, -2.699, 16.207], [-17.109, -8.876, 15.709], [-5.266, 3.187, 15.81], [-19.415, -9.086, 16.498], [-12.609, -2.387, 16.188], [-9.845, 1.811, 16.193], [-15.406, -7.328, 16.36], [-5.742, 0.259, 16.235], [-20.439, -11.456, 16.374], [-13.609, -5.543, 16.384], [-10.764, -0.615, 16.068], [-18.282, -6.485, 16.265], [-5.683, 1.815, 18.304], [-20.703, -9.764, 18.442], [-13.203, -3.859, 18.292], [-11.056, 0.956, 18.312], [-15.231, -8.931, 18.323], [-6.659, -0.655, 18.482], [-4.728, 4.236, 18.366], [-14.252, -6.487, 18.545], [-12.111, -1.398, 18.364], [-19.473, -7.334, 18.43], [-7.249, 3.841, 18.21], [-19.022, -11.73, 18.445], [-11.663, -5.938, 18.356], [-9.571, -1.123, 18.459], [-16.865, -6.855, 18.388], [-8.364, 1.366, 18.435], [-3.039, 2.267, 18.343], [-15.824, -4.391, 18.284], [-10.592, -3.536, 18.254], [-17.816, -9.34, 18.375], [-8.511, 2.869, 20.5], [-20.271, -12.675, 20.5], [-12.79, -6.948, 20.5], [-10.65, -2.04, 20.5], [-18.132, -7.766, 20.5], [-4.238, 1.233, 20.5], [-19.202, -10.221, 20.5], [-11.72, -4.494, 20.5], [-9.58, 0.415, 20.5], [-17.062, -5.312, 20.5], [-6.91, 0.824, 20.5], [-21.873, -10.63, 20.5], [-14.391, -4.903, 20.5], [-12.252, 0.006, 20.5], [-16.53, -9.812, 20.5], [-5.84, 3.278, 20.5], [-20.803, -8.176, 20.5], [-13.321, -2.449, 20.5], [-7.979, -1.631, 20.5], [-15.461, -7.357, 20.5], [-6.017, 4.778, 22.646], [-17.777, -10.766, 22.646], [-13.498, -0.949, 22.646], [-8.156, -0.131, 22.646], [-15.638, -5.858, 22.646], [-7.087, 2.324, 22.646], [-22.05, -9.13, 22.646], [-14.568, -3.403, 22.646], [-9.226, -2.585, 22.646], [-16.708, -8.312, 22.646], [-4.416, 2.733, 22.646], [-19.379, -8.721, 22.646], [-11.897, -2.994, 22.646], [-9.758, 1.914, 22.646], [-14.037, -7.903, 22.646], [-5.485, 0.278, 22.646], [-20.448, -11.175, 22.646], [-12.967, -5.448, 22.646], [-10.828, -0.54, 22.646], [-18.309, -6.267, 22.646]]}, "notes_on_the_results": {"warnings": ["The first layer's atoms have moved sideways against one another by 0.6 Å in rms, so that layer has turned or rearranged under the rest of the film, and the results are for that structure. In PET-MAD this placing takes 2.79 J/m² to part, against a median of 2.78 for all 16."]}, "run_times": ["search of a film's placings with PET-MAD (220 atoms): 304 s on 16 vCPUs (Intel Xeon).", "r²SCAN+rVV10 relaxation of a slab, 5 runs (80 to 220 atoms): 101 to 1,077 s each on 16 vCPUs (AMD EPYC, Intel Xeon)."]}